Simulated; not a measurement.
{"formula": "Li4Sr2PbSn", "space_group": "Pmm2", "property": "Bader charges", "method": {"name": "r²SCAN, with Bader's analysis of the density", "program": "our DFT code", "known_error": "In our tests on over 100 crystals, our DFT code's and VASP's mean charges of an element differed by 0.01 e in the median, and by about 0.3 e at most, in perchlorates, where our DFT code's match a calculation with all the electrons."}, "notes": ["A Bader charge is not an oxidation state: in a salt it's usually smaller, and in an alloy it also counts how the atoms share the space.", "Our own script averages the atoms' charges, and gives any maximum of the density on a bond between two like atoms of a non-metal or metalloid to those atoms.", "Electrons between the atoms, as in an electride, count as an atom's unless the density has a maximum there.", "The values leave out spin–orbit coupling."], "structure": {"cell": {"a": 4.921, "b": 6.739, "c": 6.382}, "sites": [["Li", "2g", 0, 0.209, 0], ["Li", "2h", 0.5, 0.2881, 0.2128], ["Sr", "1a", 0, 0, 0.5054], ["Sr", "1d", 0.5, 0.5, 0.7124], ["Pb", "1b", 0, 0.5, 0.3285], ["Sn", "1c", 0.5, 0, 0.8877]], "relaxed_in": "r²SCAN", "starting_structure": "a calculated one from the Open Quantum Materials Database"}, "values": {"mean_charges_e": {"Li": 0.84, "Sr": 1.31, "Pb": -2.97, "Sn": -3.03}, "mean_basin_volumes_Å3": {"Li": 4.3, "Sr": 24.5, "Pb": 72.9, "Sn": 72.5}}, "ground_state": {"method": "r²SCAN", "program": "our DFT code", "energy_above_hull_meV_per_atom": 0, "magnetic_order": "none"}, "run_times": {"this_property": ["Our DFT code, r²SCAN single point with Bader charges (8 atoms, 420 k-points): 96 s on 4 vCPUs (Intel Xeon)."]}}